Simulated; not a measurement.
{"step": "Ta(CH3)3Cl2* → Ta(CH3)3Cl* + Cl*", "covered_by": "Cl*, 12 in the cell, or 7.9 a nm²", "face": "TaSi₂(10-12)", "about": "Part of a network of reactions for the thermal atomic layer deposition of TaSi2 on itself. The slab was cut from the crystal at rev-vdW-DF2's lattice (a = 4.800, c = 6.586 Å), and is 7.6 Å thick, with its lowest 52% of atoms held and Si outermost. In rev-vdW-DF2 it had the lowest surface energy of 24 endings of 6 low-index faces that aren't polar, each in its smallest cell, at chemical potentials midway between those of the film's equilibria with its two neighbouring solids. In rev-vdW-DF2's tests of this slab with Cl, CO and an adatom, a finer k-mesh than the energies' moved an energy of adsorption by up to 0.009 eV (0.6%), a wider cell (where the site was the same) by 0.01 eV (0.7%), and more held layers by 0.06 eV (3.8%), where the percentages are of those energies' mean size.", "method": "Plane-wave PAW DFT in our DFT code. rev-vdW-DF2 made the structures and vibrations, from starts that learned potentials proposed, and r²SCAN+rVV10, optB88-vdW and RPBE are single points on those structures. optB88-vdW is close kin to rev-vdW-DF2, so their agreement shows little. RPBE has no dispersion, so it binds large fragments too weakly, to the slab and to each other. A star marks what is adsorbed. Energies are electronic, with no zero-point energy unless they say so. PET-MAD ran with D3 dispersion. The slab is Ta27Si60, with its lowest 45 atoms held, in a cell of 1.53 nm² by 27.5 Å, with a dipole correction. Its k-mesh is 2×2 shifted for structures and 3×3 shifted for energies, which are extrapolated from a Gaussian smearing of 0.2 eV. Each energy had a search for lower electronic states. rev-vdW-DF2's also tested for a magnet, and the other methods have spin only where it found one. In a bond or a structure the slab's atoms are marked (s) and the layer's (l), and z is from the slab's highest atom under the layer alone. Atoms count as bonded within 1.22 times the sum of their covalent radii plus 0.1 Å, and hollows of different stacking aren't told apart. Wavenumbers are with the slab held still, so by the reduced mass the stretch of a bond to one of its atoms is too low, by up to about half where that atom is much the lighter. The layer is held still too, so the stretch of a heavy atom's bond to one of its light atoms can be several times too low. The layer's copies are spectators, and whatever the equation names is added to them. Every structure has that same count, which stay whole on the slab but are arranged anew, and its energy is taken against the layer alone, as its own search arranged it, which needn't be the lowest way. What is added can squeeze the spectators into the rest of a small cell, which can cost more than on a wide face at this coverage. Only a metal atom that is added, bare or in a complex, may bond to spectators, and not if one of its ligands is their like. Any other bond to one counts as another species, and so as another step. Whether such a layer would form, or last at a process's temperature, isn't tested here. Each reactant and product is at its lowest found, in a cell of its own with the whole layer. But Ta(CH3)3Cl2* was sought by landing the free molecule, so a lower form may lie behind a barrier. A path may pass through such a form, and the values still count from the given one.", "the_layer_alone_in_rev-vdW-DF2": {"copies_by_their_bonds": {"Cl to 1 Si and 1 Ta": 6, "Cl to 1 Si": 5, "Cl to 2 Ta": 1}, "it_rebuilds_the_face": "It moves atoms of the slab by up to about 1.3 Å."}, "search": "The learned potential PET-MAD began 36 scans and 80 guesses with the bonds half made, tried tops in 96 further arrangements of the spectators, and refined the lowest. DFT tried 1 of its lowest paths, and a lower one may exist. Moves between sites, of the spectators too, are taken to be faster than the step.", "known_errors": ["Against 15 barriers of small molecules on Ru, Rh, Ir and NiAl, derived from measurements (three are those of functionals that match molecular beams, one of them RPBE), the mean absolute error was 0.41 eV (46% of the mean size) in rev-vdW-DF2, 0.50 (55%) in r²SCAN+rVV10, 0.35 (39%) in optB88-vdW and 0.16 (18%) in RPBE. On average rev-vdW-DF2 put the 7 from the gas 0.56 eV (77%) too low, the 5 splittings on the surface 0.29 eV (31%) too low and the 3 recombinations 0.28 eV (22%) too high. In rev-vdW-DF2, 29 differences between them of over 0.2 eV (0.87 on average) were 58% off, and 86% had the right sign. So rev-vdW-DF2 missed our pass mark (0.2 eV and 25%, with differences under 50% off and 85% right in sign). RPBE met it. Trends between faces are barely tested. No measured case had a halogen, a precursor or a large ligand, or was on Mo or a silicide.", "In all 26 whole reactions that were checked against tabulated enthalpies (of metal halides, carbonyls and RuO₄), all four methods put the way from the gaseous precursor to the film too far uphill, by a mean 1.6 to 1.9 eV a molecule (47% to 57% of the mean size). Their spread doesn't show this error, and how it's shared among the steps is unknown.", "That check is of clean faces. Among spectators only two values were checked, water's binding among O on Ru and CO's barrier to burning among O on Rh (with 0.44 of a layer, against the measured 0.5), and the mean absolute error was 0.18 eV (20% of the mean size) in rev-vdW-DF2, 0.33 (37%) in r²SCAN+rVV10, 0.18 (21%) in optB88-vdW and 0.27 (30%) in RPBE. These are too few for a pass.", "A lower arrangement may exist. A fragment that is no step's reactant has seldom had such a start.", "Of 161 random states and tops on covered faces, a search twice as long from another seed found one lower by over 0.1 eV for 29 (18%), by 1.12 eV at most, and only a higher one for 25. It found one for 1 of the 2 that had none.", "In 14 random cases with no spin in the narrower cells, VASP's r²SCAN+rVV10 gave the saddles' heights over their two ends within 0.008 eV of this program's on average (1.0% of their mean size), and 0.04 eV at worst."], "outcome": "In DFT a rough band between a minimum of the reactants and one of the products showed no saddle above both, so the top is the highest minimum on it.", "top_above_the_reactants_eV": {"covered": {"r²SCAN+rVV10": 1.29, "optB88-vdW": 1.22, "RPBE": 1.86}, "clean": {"rev-vdW-DF2": 0.24, "r²SCAN+rVV10": 0.24, "optB88-vdW": 0.24, "RPBE": 0.22}}, "top_above_the_free_molecule_eV": {"covered": {"r²SCAN+rVV10": 0.83, "optB88-vdW": 0.64, "RPBE": 2.13, "signs": "agree"}, "clean": {"rev-vdW-DF2": -1.01, "r²SCAN+rVV10": -1.02, "optB88-vdW": -0.85, "RPBE": 1.1}}, "rise_of_the_top_from_the_clean_face_eV": {"r²SCAN+rVV10": 1.85, "optB88-vdW": 1.48, "RPBE": 1.03, "signs": "agree"}, "rates": {"about": "By transition-state theory, at kT/h over the highest in free energy of the top and the two sides, with no tunnelling, diffusion or count of equivalent paths. Where two fragments meet, a constant is per site, and is to be multiplied by both coverages. The adsorbate's atoms vibrate harmonically on a rigid slab, with imaginary modes and those under 50 cm⁻¹ raised to that, which understates the entropy of what is loosely bound. They leave out the layer's own vibrations and the entropy of its arrangements. The products apart have no energy here, so no rise to them is counted.", "°C": [200, 300, 400], "forward": {"rev-vdW-DF2_zero_point_change_to_the_top_eV": -0.11, "rev-vdW-DF2_prefactor_over_the_top_at_300_°C_per_s": "1.4e+14", "log10_rate_constant_per_s": {"rev-vdW-DF2": [2.2, 4.5, 6.0], "r²SCAN+rVV10": [1.4, 3.8, 5.5], "optB88-vdW": [2.1, 4.4, 6.0], "RPBE": [-4.7, -1.3, 1.2], "range": [6.9, 5.8, 4.8], "range_without_RPBE": [0.8, 0.7, 0.5]}}, "from_the_gas": {"about": "Of an ideal gas that is trapped at every collision, and then either leaves or takes this step, on 15 sites a nm². It assumes a free way to where the path begins, which may be a ready hole in the layer, so the real chance may be orders of magnitude lower.", "collisions_per_site_and_s_at_10_Pa": [4700.0, 4300.0, 3900.0], "log10_chance_per_collision_if_the_way_in_is_free": {"rev-vdW-DF2": [-11.3, -9.6, -8.4], "r²SCAN+rVV10": [-11.6, -9.9, -8.6], "optB88-vdW": [-9.5, -8.2, -7.2], "RPBE": [-25.5, -21.3, -18.4], "range": [16.0, 13.1, 11.2], "range_without_RPBE": [2.1, 1.7, 1.4]}}}, "in_rev-vdW-DF2": {"apart": {"Ta(CH3)3Cl2*": "it lies clear of the slab", "Cl*": "Cl to 2 Ta"}, "along_the_path": {"before": {"eV_against_the_top_on_the_structures_mesh": -0.57, "parting_Ta1–Cl15_Å": 2.39, "bonded": "no bond to the slab"}, "top": {"eV_against_the_top_on_the_structures_mesh": 0.0, "parting_Ta1–Cl15_Å": 4.24, "bonded": "Cl to 1 Si"}, "after": {"eV_against_the_top_on_the_structures_mesh": 0.0, "parting_Ta1–Cl15_Å": 4.24, "bonded": "Cl to 1 Si"}}, "at_the_top": {"bonds_to_the_slab_Å": {"Cl15–Si(s)": [2.17]}, "own_bonds_Å": {"Ta1–C2": 2.1, "Ta1–C6": 2.08, "Ta1–C10": 2.09, "Ta1–Cl14": 2.26}, "bader_charge_e": -0.17, "bader_charges_e": {"Ta1": 2.14, "C2": -0.51, "C6": -0.52, "C10": -0.51, "Cl14": -0.53, "Cl15": -0.73}, "work_function_eV": {"the_layer_alone": 5.36, "with_it": 4.08}, "moment_of_the_cell_μB": 0.38, "wavenumbers_cm-1": "16 23 32 43 49 59 66 83 88 108 111 126 132 151 167 174 264 358 384 401 456 472 491 537 559 566 577 1149 1153 1160 1317 1325 1330 1330 1341 1344 2878 2891 2895 2955 2967 2970 2983 2984 2986", "to_the_nearest_spectators_Å": ["H9–Cl(l) 2.74", "H3–Cl(l) 2.80", "H3–Cl(l) 2.94"]}}, "notes": ["Ta(CH3)3Cl2* is bound differently on the clean face (Ta to 3 Si and 3 Ta; C to 1 Si; C to 1 Ta; H to 1 Ta; Cl to 1 Ta (×2)), so the two faces' values are of unlike states.", "The two faces' tops are bound in unlike ways, so their difference includes a change of path.", "In RPBE the reactant lies above the free molecule at this structure, so barriers and rates from that state mean little there."], "notes_on_the_results": {"doubts": ["Ta(CH3)3Cl2*, with the layer, moves an atom of the slab by about 1.29 Å, so it doesn't simply lie on the face as that was cut.", "Cl*, with the layer, moves an atom of the slab by about 1.5 Å, so it doesn't simply lie on the face as that was cut.", "The top, with the layer, moves an atom of the slab by about 1.35 Å, so it doesn't simply lie on the face as that was cut."]}, "run_times": ["a search for a fragment's layers with the learned potential PET-MAD (108 atoms): 3,490 s on 16 vCPUs (AMD EPYC).", "anneals by molecular dynamics, and relaxations with a learned potential, and not DFT (99 atoms): 97 s on one shared H100.", "relaxations with a learned potential, and not DFT (99 atoms): 2 s on one shared H100.", "rev-vdW-DF2 relaxation of a slab in our DFT code, 5 runs (99 atoms): 101 to 221 s each on 16 vCPUs (AMD EPYC, Intel Xeon).", "rev-vdW-DF2 single point on a slab in our DFT code, with a search for lower electronic states, 3 runs (99 atoms): 120 to 328 s each on 16 vCPUs (AMD EPYC, Intel Xeon).", "a search for a fragment's poses with the learned potential PET-MAD (102 atoms): 1,146 s on 16 vCPUs (AMD EPYC).", "a search for a step's saddles with the learned potential PET-MAD, 2 runs (102 to 114 atoms): 1,144 to 3,311 s each on 16 vCPUs (AMD EPYC, Intel Xeon).", "a search for a fragment's poses among spectators with the learned potential PET-MAD (114 atoms): 847 s on 16 vCPUs (AMD EPYC).", "rev-vdW-DF2 search for a saddle and its ends in our DFT code, with the learned potential PET-MAD choosing the steps (114 atoms): 6,101 s on 16 vCPUs (AMD EPYC).", "r²SCAN+rVV10 single point on a slab in our DFT code, with a search for lower electronic states (99 atoms): 391 s on 16 vCPUs (Intel Xeon).", "optB88-vdW single point on a slab in our DFT code, with a search for lower electronic states (99 atoms): 103 s on 16 vCPUs (Intel Xeon).", "RPBE single point on a slab in our DFT code, with a search for lower electronic states (99 atoms): 88 s on 16 vCPUs (Intel Xeon).", "rev-vdW-DF2 single point on a slab in our DFT code, with a search for lower electronic states (114 atoms): 477 s on 32 vCPUs (Intel Xeon).", "r²SCAN+rVV10 single point on a slab in our DFT code, with a search for lower electronic states (114 atoms): 347 s on 32 vCPUs (AMD EPYC).", "optB88-vdW single point on a slab in our DFT code, with a search for lower electronic states (114 atoms): 329 s on 32 vCPUs (Intel Xeon).", "RPBE single point on a slab in our DFT code, with a search for lower electronic states (114 atoms): 401 s on 32 vCPUs (Intel Xeon).", "rev-vdW-DF2 force constants of an adsorbate by finite differences in our DFT code, 3 runs (114 atoms): 1,335 to 1,899 s each on 16 vCPUs (AMD EPYC, Intel Xeon)."]}